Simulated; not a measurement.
{"title": "H* + H* → H₂(g), with both atoms from the first of two neighbouring top atoms that aren't dimerised (GeH–H and GeH–H) on H-covered Ge(001)-2×1", "sort": "recombinative desorption", "process": "epitaxy on Ge from the vapour, or its doping, pretreatment or contamination", "equation": "H* + H* → H₂(g)", "surface": "H-covered Ge(001)-2×1: rows of dimers, of which one in eight is opened into two units like those of the dihydride. Each dangling bond bears H. The site is two neighbouring top atoms that aren't dimerised (Ge and Ge), which each bear H. Each also has an outer H. In this step both atoms leave the first. A later move of H from the second, which would give a monohydride dimer, wasn't sought. In the equation, * marks a group on the surface.", "series": [{"series": "recombinative desorption, as the site changes (reaction: H* + H* → H₂(g); crystal: Ge; face: (001)-2×1; cover of the other sites: H)", "what_changes": "the site", "here": "with both atoms from the first of two neighbouring top atoms that aren't dimerised (GeH–H and GeH–H)"}, {"series": "recombinative desorption, as the crystal changes (reaction: H* + H* → H₂(g); face: (001)-2×1; cover of the other sites: H; site: two neighbouring top atoms that aren't dimerised, of which only the first reacts)", "what_changes": "the crystal", "here": "Ge, with both atoms from the first of two neighbouring top atoms that aren't dimerised (GeH–H and GeH–H)"}, {"series": "recombinative desorption, as the reaction changes (crystal: Ge; face: (001)-2×1; cover of the other sites: H; site: two neighbouring top atoms that aren't dimerised, of which only the first reacts)", "what_changes": "the reaction", "here": "H* + H* → H₂(g), with both atoms from the first of two neighbouring top atoms that aren't dimerised (GeH–H and GeH–H)"}, {"series": "recombinative desorption, as the site's atoms change (reaction: H* + H* → H₂(g); crystal: Ge; face: (001)-2×1; cover of the other sites: H; site: two neighbouring top atoms that aren't dimerised, of which only the first reacts)", "what_changes": "the site's atoms", "here": "with both atoms from the first of two neighbouring top atoms that aren't dimerised (GeH–H and GeH–H)"}, {"series": "recombinative desorption, as the strain changes (reaction: H* + H* → H₂(g); crystal: Ge; face: (001)-2×1; cover of the other sites: H; with both atoms from the first of two neighbouring top atoms that aren't dimerised (GeH–H and GeH–H))", "what_changes": "the strain", "here": "none"}, {"series": "recombinative desorption, as the top layers change (reaction: H* + H* → H₂(g); crystal: Ge; face: (001)-2×1; cover of the other sites: H; site: two neighbouring top atoms that aren't dimerised, of which only the first reacts)", "what_changes": "the top layers", "here": "the crystal's own, with both atoms from the first of two neighbouring top atoms that aren't dimerised (GeH–H and GeH–H)"}], "method": {"slab": "The slab has 7 atomic layers, and was built at the bulk's r²SCAN+rVV10 lattice constants. Its lowest two layers are held, as is the underside's ending of H. The top's reconstruction and cover were chosen, and weren't tested against others. For this record DFT relaxed all but the 64 held atoms of the slab's 162 (Ge₁₁₂H₅₀), in a periodic cell of 16.00 by 16.00 Å at 90° (2.56 nm²) that is 25 Å high.", "dft": "Plane-wave PAW DFT in our DFT code, with a cutoff of 510 eV (around which the plane waves fade out), the single k-point (0.25, 0.25), Gaussian smearing of 0.02 eV and a dipole correction. Each gas is one molecule in a box, at the same cutoff. Structures were converged on r²SCAN+rVV10's own forces, to 0.03 eV/Å unless a doubt says otherwise, by our optimiser, in which a learned potential only chooses the next point. Each energy is then a single point with a search for lower electronic states, magnetic ones included. The values in HSE06-D3(BJ), rev-vdW-DF2, RPBE and ωB97M-V are such single points on r²SCAN+rVV10's structures, and not those methods' own minima or saddles. RPBE has no dispersion term, so can put a state that dispersion binds, as it does a large adsorbed molecule, far too high.", "search": "Paths were searched with the potential PET-MAD (PET-MAD-S 1.6, learned from r²SCAN without spin), with D3(BJ) added. From 1 choice of reacting atoms it relaxed 107 poses with the bonds half made, tried to climb from 13 of them to saddles, and drove the bonds from 10 other starts, and found 22 paths, repeats included. 3 of the lowest paths were then tried in DFT. The record gives one that runs downhill from the gas if there is one, and otherwise the lowest, preferring those without side reactions. Each saddle has a negative curvature in DFT, and was followed down on both sides. A lower path, or another reaction altogether, may exist.", "clusters": "A value “on a cluster” is the slab's in ωB97M-V, plus the named method's less ωB97M-V's on H12Ge4, which is cut from each structure around the reacting atoms, with H on its 8 cut bonds. A gas is its own cluster. Those runs are our DFT code's, all-electron and scalar-relativistic, with the functionals in x2c-TZVPPall with added diffuse functions, and with no counterpoise correction. CCSD(T) is on restricted Hartree–Fock orbitals, with a frozen core and frozen natural orbitals, in x2c-TZVPPall, and MP2 adds the step to x2c-QZVPPall with diffuse functions, without extrapolating. Whatever the cluster leaves out, such as most of a molecule's binding by dispersion, stays the hybrid's. As a test of the cut, the change from r²SCAN+rVV10 to ωB97M-V in the barrier differs by 0.02 eV between cluster and slab, or 1% of that value.", "zero_point_terms": "They are harmonic, from the vibrations of 5 atoms at and around the reacting bonds, with all the others held. Each is for r²SCAN+rVV10's own states, and needn't suit a method whose value is between others.", "warnings": "The optimiser's points go through the program's interface for dynamics, which can warn of a trajectory's energy whenever the search jumps to an unrelated structure. A real change of electronic state at a given structure shows against its single point, and is then listed as a doubt."}, "known_errors": ["This sort of step missed our check against measurements. Against 6 measured barriers to the desorption of H₂ from Si, Ge and diamond, and of HCl and HBr from Ge, with zero-point terms added and the lowest of our mechanisms for each, r²SCAN+rVV10 was off by 0.33 eV on average (15% of their mean size), and too high in 4. On the same structures the error was 0.34 eV (15%) in HSE06-D3(BJ), 0.43 eV (19%) in rev-vdW-DF2, 0.49 eV (21%) in RPBE. Of 8 differences over 0.3 eV between those cases, r²SCAN+rVV10 had the right sign in 8, and was off by 0.63 eV (39%) on average. Most of the references rest on desorption peaks with an assumed prefactor, and are uncertain by about 15%. The largest misses, on diamond, are each for one mechanism. ", "In 94 random steps of this kind, a second search with two to four times the tries found a path more than 0.1 eV lower, or one with no barrier, in 6, where barriers averaged 1.0 eV. Six slower ones hadn't ended, and neither search can find a mechanism that wasn't among its routes.", "On our structures, mostly of non-metals, VASP's single points repeated 133 of r²SCAN+rVV10's barriers to 0.008 eV on average (1% of their mean size), and 159 reaction energies to 0.012 eV (1%). A finer k-mesh moved such values by under 0.01 eV on average (under 1%), and by 0.17 eV at most.", "Energies are electronic ones, extrapolated to no smearing, with no zero-point, thermal or entropy terms and no spin–orbit coupling. They hold for this slab and coverage, and the slab's size wasn't varied for this case."], "doubts": ["Some of these results are doubtful; see the notes after them."], "reacting_bonds": {"site_and_mechanism": "both atoms leave one Ge atom", "bonds_to_form": ["H145–H161"], "bonds_to_break": ["Ge11–H145", "Ge11–H161"]}, "outcome": "One saddle was found on the path.", "values": [{"quantity": "barrier", "definition": "The energy of the saddle less that of the surface before the step.", "eV": {"r²SCAN+rVV10": 1.66, "CCSD(T) on a cluster": 1.83, "HSE06-D3(BJ)": 1.73, "rev-vdW-DF2": 1.5, "RPBE": 1.56, "ωB97M-V": 1.83}, "agreement": "The slab's 4 methods with dispersion span 0.33 eV, or 20% of r²SCAN+rVV10's value.", "zero_point_term_to_add_eV": {"r²SCAN+rVV10": -0.11}}, {"quantity": "reverse barrier", "definition": "The energy of the saddle less that of the path's end.", "eV": {"r²SCAN+rVV10": 0.64, "CCSD(T) on a cluster": 0.62, "HSE06-D3(BJ)": 0.74, "rev-vdW-DF2": 0.77, "RPBE": 0.76, "ωB97M-V": 0.67}, "agreement": "The slab's 4 methods with dispersion span 0.13 eV, or 20% of r²SCAN+rVV10's value.", "zero_point_term_to_add_eV": {"r²SCAN+rVV10": -0.06}}, {"quantity": "reaction energy", "definition": "The energy of the products apart less that of the surface before the step. It's negative where the step releases energy. The surface after was relaxed from this path's end, and may not be in its lowest form.", "eV": {"r²SCAN+rVV10": 0.91, "CCSD(T) on a cluster": 1.14, "HSE06-D3(BJ)": 0.95, "rev-vdW-DF2": 0.57, "RPBE": 0.43, "ωB97M-V": 1.11}, "agreement": "The slab's 4 methods with dispersion agree on the sign, and span 0.54 eV, or 59% of r²SCAN+rVV10's value. RPBE, without dispersion, has the same sign as r²SCAN+rVV10.", "zero_point_term_to_add_eV": {"r²SCAN+rVV10": -0.13}}, {"quantity": "reaction energy before anything leaves", "definition": "The energy of the path's end less that of the surface before the step.", "eV": {"r²SCAN+rVV10": 1.02, "CCSD(T) on a cluster": 1.22, "HSE06-D3(BJ)": 1.0, "rev-vdW-DF2": 0.73, "RPBE": 0.8, "ωB97M-V": 1.17}, "agreement": "The slab's 4 methods with dispersion agree on the sign, and span 0.44 eV, or 43% of r²SCAN+rVV10's value. RPBE, without dispersion, has the same sign as r²SCAN+rVV10.", "zero_point_term_to_add_eV": {"r²SCAN+rVV10": -0.05}}, {"quantity": "desorption energy of what leaves", "definition": "The energy of the products apart less that of the path's end. It includes the surface's relaxation afterwards, and no barrier to it was searched for.", "eV": {"r²SCAN+rVV10": -0.11, "CCSD(T) on a cluster": -0.08, "HSE06-D3(BJ)": -0.05, "rev-vdW-DF2": -0.16, "RPBE": -0.37, "ωB97M-V": -0.05}, "agreement": "The slab's 4 methods with dispersion agree on the sign, and span 0.11 eV, or 100% of r²SCAN+rVV10's value. RPBE, without dispersion, has the same sign as r²SCAN+rVV10.", "zero_point_term_to_add_eV": {"r²SCAN+rVV10": -0.08}}], "rate_constants": {"about": "log₁₀ of rates in s⁻¹ over one saddle at one site, by harmonic transition-state theory. Each takes its method's energies, and r²SCAN+rVV10's quantum vibrations of the atoms that the zero-point terms cover, with those under 50 cm⁻¹ raised to that. The spread is that of the methods with dispersion. It isn't the whole error, since tunnelling, other paths, anharmonic motion and the other atoms' entropy are left out. None is given where a barrier is too low for the theory, or from a molecule that the method binds by under 3kT. They haven't been checked against measurements, and aren't rates of growth or etching.", "tables": [{"of": "From the surface before the step over the saddle.", "rates": [{"celsius": 300, "log10_per_second": {"r²SCAN+rVV10": -0.3, "CCSD(T) on a cluster": -1.8, "HSE06-D3(BJ)": -1.0, "rev-vdW-DF2": 1.1, "RPBE": 0.6, "ωB97M-V": -1.8}, "spread_in_decades": 2.9}, {"celsius": 400, "log10_per_second": {"r²SCAN+rVV10": 1.7, "CCSD(T) on a cluster": 0.5, "HSE06-D3(BJ)": 1.2, "rev-vdW-DF2": 3.0, "RPBE": 2.5, "ωB97M-V": 0.5}, "spread_in_decades": 2.5}, {"celsius": 500, "log10_per_second": {"r²SCAN+rVV10": 3.3, "CCSD(T) on a cluster": 2.2, "HSE06-D3(BJ)": 2.8, "rev-vdW-DF2": 4.4, "RPBE": 4.0, "ωB97M-V": 2.2}, "spread_in_decades": 2.2}]}]}, "states": {"about": "All of these are r²SCAN+rVV10's, unless a key names another method. An atom's number is its place in the cell, and a bonded neighbour is any atom within about 1.3 times the sum of the covalent radii, which at a saddle can be a mere contact. Energies count from the surface before the step, with any arriving gas far away. An imaginary wavenumber is from DFT's curvature along a direction that the optimiser's model gave, so its size is a lower limit. Stiff vibrations are the harmonic ones above 1300 cm⁻¹, of the atoms around the reacting bonds alone. Bader's charges are left out where their basins were doubtful, and on a slab with covalent bonds between like atoms, where their signs can mislead. Löwdin's are on another scale, and are too positive by the electrons that their orbitals miss, as their mean shows. A slab's gap and edges are those of the whole thin slab at its k-points, surface states and underside included, so they aren't the material's own. Those points omit Γ, so they can overstate even the slab's gap, and serve only to compare states. Where a molecule has no bound empty level, its LUMO is a state of its box. The dipole is the whole cell's, and is positive where its positive end is on top.", "in_order": [{"state": "the surface before the step", "is": "a minimum", "energy_eV": 0.0, "lengths_Å": {"H145–H161": 2.47, "Ge11–H145": 1.54, "Ge11–H161": 1.53}, "stiff_vibrations_per_cm": [2061, 2098], "bonded_neighbours_Å": {"Ge11": "H161 1.53, H145 1.54, Ge23 2.44, Ge27 2.44", "H145": "Ge11 1.54", "H161": "Ge11 1.53"}, "loewdin_charges_e": {"Ge11": 0.17, "H145": -0.04, "H161": -0.03, "mean of all atoms": 0.03}, "gap_eV": {"r²SCAN+rVV10": 1.82, "HSE06-D3(BJ)": 2.22}, "band_edges_from_the_vacuum_eV": {"r²SCAN+rVV10": {"highest_filled": -5.12, "lowest_empty": -3.3}, "HSE06-D3(BJ)": {"highest_filled": -5.29, "lowest_empty": -3.08}}, "dipole_e_Å": 0.2}, {"state": "the path's start", "is": "a minimum", "energy_eV": 0.0, "lengths_Å": {"H145–H161": 2.47, "Ge11–H145": 1.54, "Ge11–H161": 1.53}}, {"state": "the saddle", "is": "a saddle", "energy_eV": 1.66, "lengths_Å": {"H145–H161": 1.24, "Ge11–H145": 1.71, "Ge11–H161": 1.6}, "angles_deg": {"Ge11–H145–H161": 63, "Ge11–H161–H145": 73}, "imaginary_wavenumber_per_cm": 1136, "stiff_vibrations_per_cm": [1535, 1853], "bonded_neighbours_Å": {"Ge11": "H161 1.60, H145 1.71, Ge23 2.48, Ge27 2.48", "H145": "Ge11 1.71", "H161": "Ge11 1.60"}, "loewdin_charges_e": {"Ge11": -0.06, "H145": 0.07, "H161": 0.07, "mean of all atoms": 0.03}, "gap_eV": {"r²SCAN+rVV10": 1.81, "HSE06-D3(BJ)": 2.21}, "dipole_e_Å": 0.19}, {"state": "the path's end", "is": "a minimum", "energy_eV": 1.02, "lengths_Å": {"H145–H161": 0.76, "Ge11–H145": 2.52, "Ge11–H161": 2.32}, "stiff_vibrations_per_cm": [4162], "bonded_neighbours_Å": {"Ge11": "H162 1.85, Ge23 2.53, Ge27 2.53", "H145": "H161 0.76", "H161": "H145 0.76"}, "loewdin_charges_e": {"Ge11": 0.06, "H145": 0.03, "H161": 0.07, "mean of all atoms": 0.03}, "gap_eV": {"r²SCAN+rVV10": 1.77, "HSE06-D3(BJ)": 2.16}, "dipole_e_Å": 0.21, "other_bonds_since_the_reactants": "Ge11–H162 formed"}, {"state": "the surface after the step", "is": "a minimum", "bonded_neighbours_Å": {"Ge11": "H162 1.82, Ge27 2.51, Ge23 2.51"}, "loewdin_charges_e": {"Ge11": 0.06, "mean of all atoms": 0.03}, "gap_eV": {"r²SCAN+rVV10": 1.48, "HSE06-D3(BJ)": 1.92}, "band_edges_from_the_vacuum_eV": {"r²SCAN+rVV10": {"highest_filled": -5.08, "lowest_empty": -3.61}, "HSE06-D3(BJ)": {"highest_filled": -5.25, "lowest_empty": -3.33}}, "dipole_e_Å": 0.17, "other_bonds_since_the_reactants": "Ge11–H162 formed"}, {"state": "the leaving gas", "is": "a molecule of H₂", "lengths_Å": {"H145–H161": 0.74}, "stiff_vibrations_per_cm": [4430], "bonded_neighbours_Å": {"H145": "H161 0.74", "H161": "H145 0.74"}, "loewdin_charges_e": {"H145": 0.04, "H161": 0.04, "mean of all atoms": 0.04}, "homo_lumo_gap_eV": {"r²SCAN+rVV10": 10.91, "HSE06-D3(BJ)": 11.49}}]}, "structures": {"about": "Positions in Å of the reacting groups and the atoms that hold them, with the vacuum along +z. The slab is periodic in its plane, so two bonded atoms may be printed a cell apart. The minima and saddles are r²SCAN+rVV10's.", "the path's start": "Ge11 7.87 8.00 15.45; Ge23 8.06 6.00 14.08; Ge27 8.06 10.01 14.08; H145 6.46 8.00 16.05; H161 8.86 8.00 16.62; H162 11.14 8.00 16.62", "the saddle": "Ge11 8.21 8.00 15.53; Ge23 8.05 5.99 14.09; Ge27 8.05 10.01 14.09; H145 6.53 8.00 15.24; H161 6.88 8.00 16.42; H162 11.10 8.00 16.61", "the path's end": "Ge11 8.36 8.00 15.80; Ge23 8.11 6.10 14.15; Ge27 8.11 9.90 14.14; H145 5.85 8.00 15.58; H161 6.10 8.00 16.29; H162 10.22 8.00 15.79"}, "notes_on_the_results": {"doubts": ["The products apart lie below the path's end, so the surface or the molecule has rearranged, and the desorption energy is no plain binding energy."]}, "run_times": ["relaxations with the learned potential PET-MAD and D3(BJ) (162 atoms): 17 s on 8 vCPUs (AMD EPYC).", "search for the step's paths with the learned potential PET-MAD and D3(BJ) (162 atoms): 3,165 s on 16 vCPUs (AMD EPYC).", "r²SCAN+rVV10 relaxation in our DFT code, with the learned potential PET-MAD choosing the steps, 2 runs (160 to 162 atoms): 122 to 145 s each on 16 vCPUs (AMD EPYC).", "r²SCAN+rVV10 single point in our DFT code, with a search for lower electronic states, 6 runs (160 to 162 atoms): 243 to 1,674 s each on 16 vCPUs (AMD EPYC).", "r²SCAN+rVV10 search for saddles and their ends in our DFT code, with the learned potential PET-MAD choosing the steps (162 atoms): 1,819 s on 16 vCPUs (AMD EPYC).", "r²SCAN+rVV10 relaxation of a molecule in our DFT code, with the learned potential PET-MAD choosing the steps (2 atoms): 16 s on 8 vCPUs (Intel Xeon).", "r²SCAN+rVV10 single point of a molecule in our DFT code, with a search for lower electronic states (2 atoms): 23 s on 8 vCPUs (Intel Xeon).", "rev-vdW-DF2 single point of a molecule in our DFT code, with a search for lower electronic states (2 atoms): 14 s on 8 vCPUs (Intel Xeon).", "RPBE single point of a molecule in our DFT code, with a search for lower electronic states (2 atoms): 9 s on 8 vCPUs (Intel Xeon).", "HSE06-D3(BJ) single point of a molecule in our DFT code, with a search for lower electronic states (2 atoms): 16 s on 8 vCPUs (AMD EPYC).", "ωB97M-V single point of a molecule in our DFT code, with a search for lower electronic states (2 atoms): 43 s on 8 vCPUs (AMD EPYC).", "rev-vdW-DF2 single point in our DFT code, with a search for lower electronic states (162 atoms): 246 s on 16 vCPUs (AMD EPYC).", "RPBE single point in our DFT code, with a search for lower electronic states (162 atoms): 183 s on 16 vCPUs (AMD EPYC).", "HSE06-D3(BJ) single point in our DFT code, with a search for lower electronic states (162 atoms): 34 s on one H200.", "ωB97M-V single point in our DFT code, with a search for lower electronic states (162 atoms): 103 s on one H200.", "rev-vdW-DF2 single points on 3 structures in our DFT code, with a search for lower electronic states (162 atoms): 625 s on 16 vCPUs (AMD EPYC).", "RPBE single points on 3 structures in our DFT code, with a search for lower electronic states (162 atoms): 541 s on 16 vCPUs (AMD EPYC).", "HSE06-D3(BJ) single points on 3 structures in our DFT code, with a search for lower electronic states (162 atoms): 116 s on one H200.", "ωB97M-V single points on 3 structures in our DFT code, with a search for lower electronic states (162 atoms): 329 s on one H200.", "r²SCAN+rVV10 force constants by finite differences in our DFT code, 4 runs (160 to 162 atoms): 533 to 868 s each on 16 vCPUs (AMD EPYC).", "r²SCAN+rVV10 force constants by finite differences in our DFT code (2 atoms): 33 s on 8 vCPUs (AMD EPYC).", "single points of a molecule or a capped cluster in HSE06-D3(BJ), ωB97M-V, r²SCAN+rVV10, in a triple-zeta basis, in our DFT code, 5 runs (2 to 16 atoms): 6 to 17 s each on 8 vCPUs (AMD EPYC, Intel Xeon).", "CCSD(T) of a molecule or a capped cluster in a triple-zeta basis, with MP2 in a quadruple-zeta one, in our DFT code, 4 runs (14 to 16 atoms): 46 to 67 s each on 16 vCPUs (AMD EPYC).", "CCSD(T) of a molecule or a capped cluster in a triple-zeta basis, with MP2 in a quadruple-zeta one, in our DFT code (2 atoms): 5 s on 8 vCPUs (Intel Xeon)."]}